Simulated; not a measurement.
{"formula": "NbV3Mo6", "space_group": "P-1", "property": "relaxed structure and formation energy", "method": {"name": "r²SCAN", "program": "dft", "known_error": "On alloys and other crystals with few anions or none in our tests, it missed measured formation enthalpies by 0.05 eV per atom and volumes by 1.5% on average. Its competing phases and elements may have used any of our builds. Put on one zero, their energies agreed within 0.13 meV per atom in nine of ten, but about one magnetic run in fifty ended in another state."}, "notes": ["A learned potential took the relaxation's first steps, and DFT finished it. No distortion of lower symmetry was looked for, except any that an order of spins or orbitals brings, so the crystal may be unstable against one.", "The hull is built from a list of measured and predicted phases of these elements, in the same method. Most of those were relaxed by a learned potential and then loosely by DFT, which in a few left the potential's cell as it was.", "In our tests the cohesive energies of 22 transition metals missed by 0.4 eV per atom on average, and a compound carries its elements' errors in proportion.", "The states at the Fermi level are averaged over about 0.1 eV.", "A label such as V1 counts that element's sites, in the structure's order.", "The formation energy is relative to bcc Nb, bcc V and bcc Mo.", "Our list of phases has no other structure of this formula, so none was compared."], "values": {"formation_energy_eV_per_atom": -0.09, "energy_above_hull_meV_per_atom": 45, "cohesive_energy_eV_per_atom": 5.51, "band_gap_eV": 0.0, "states_at_fermi_level_per_eV_per_atom": 0.59, "unenhanced_sommerfeld_coefficient_mJ_per_K2_per_mol_of_atoms": 1.39, "density_g_per_cm3": 9.03, "volume_Å3_per_atom": 15.1, "magnetic_order": "none", "dimensions_of_bonding": 3, "is_polar": false, "nearest_neighbours_Å": {"V–Mo": 2.58, "Mo–Mo": 2.64, "Nb–V": 2.71}, "neighbours": {"Nb": "2 V at 2.71 and 3.13 Å, 8 Mo (4 at 2.72 to 2.80 and 4 at 3.14 to 3.20 Å) and 4 Nb (2 at 2.72, 1 at 2.81 and 1 at 3.23 Å)", "V1": "10 Mo (5 at 2.63 to 2.73 and 5 at 3.07 to 3.13 Å) and 4 V (1 at 2.63, 2 at 2.72 and 1 at 3.05 Å)", "V2": "10 Mo (5 at 2.62 to 2.71 and 5 at 3.06 to 3.13 Å) and 4 V (1 at 2.67, 2 at 2.72 and 1 at 3.10 Å)", "V3": "8 Mo at 2.58 to 3.18 Å, 4 V (1 at 2.63, 2 at 2.72 and 1 at 3.05 Å) and 2 Nb at 2.71 and 3.13 Å", "Mo1 and Mo2": "6 V (3 at 2.62 to 2.73 and 3 at 3.07 to 3.13 Å) and 8 Mo (5 at 2.64 to 2.72 and 3 at 3.08 to 3.13 Å)", "Mo3": "6 V at 2.58 to 3.18 Å, 6 Mo (4 at 2.66 to 2.72 and 2 at 3.08 to 3.14 Å) and 2 Nb at 2.72 and 3.15 Å", "Mo4": "4 V (2 at 2.62 to 2.72 and 2 at 3.06 to 3.14 Å), 8 Mo at 2.65 to 3.17 Å and 2 Nb at 2.72 and 3.14 Å", "Mo5": "10 Mo (6 at 2.64 to 2.72 and 4 at 3.09 to 3.13 Å) and 4 V (1 at 2.66, 1 at 2.68 and 2 at 3.09 Å)", "Mo6": "2 V at 2.63 and 3.07 Å, 8 Mo (5 at 2.67 to 2.76 and 3 at 3.11 to 3.17 Å) and 4 Nb (1 at 2.78, 1 at 2.80 and 2 at 3.20 Å)"}, "lowest_mixture_of_other_formulas": [{"formula": "V2Mo3", "space_group": "R-3m", "share_of_atoms": 0.625, "formation_energy_eV_per_atom": -0.137, "structure_is_from": "Alexandria"}, {"formula": "Nb4Mo5", "space_group": "P-3m1", "share_of_atoms": 0.225, "formation_energy_eV_per_atom": -0.133, "structure_is_by_analogy": true}, {"formula": "VMo2", "space_group": "I4/mmm", "share_of_atoms": 0.15, "formation_energy_eV_per_atom": -0.131, "structure_is_from": "Alexandria"}], "energy_above_that_mixture_meV_per_atom": 45}, "structure": {"cell": {"a": 2.724, "b": 8.77, "c": 12.675, "alpha": 89.74, "beta": 85.81, "gamma": 89.8}, "sites": [["Nb", "2i", 0.1449, 0.1309, 0.0527], ["V", "2i", 0.255, 0.3758, 0.7474], ["V", "2i", 0.3473, 0.1244, 0.4504], ["V", "2i", 0.4408, 0.3828, 0.1534], ["Mo", "2i", 0.0432, 0.378, 0.3499], ["Mo", "2i", 0.048, 0.8759, 0.3549], ["Mo", "2i", 0.1491, 0.6193, 0.0538], ["Mo", "2i", 0.2559, 0.8706, 0.7444], ["Mo", "2i", 0.3455, 0.6275, 0.4505], ["Mo", "2i", 0.4439, 0.87, 0.1563]], "relaxed_in": "r²SCAN", "before_relaxation": {"source": "a calculated one from the Alexandria database", "space_group": "P-1", "cell": {"a": 2.742, "b": 8.804, "c": 12.762, "alpha": 89.83, "beta": 85.79, "gamma": 89.89}, "sites": [["Nb", "2i", 0.1461, 0.1308, 0.0527], ["V", "2i", 0.253, 0.376, 0.7475], ["V", "2i", 0.3474, 0.1245, 0.4504], ["V", "2i", 0.4435, 0.3823, 0.1535], ["Mo", "2i", 0.0451, 0.3778, 0.35], ["Mo", "2i", 0.0484, 0.8756, 0.3548], ["Mo", "2i", 0.1494, 0.6194, 0.0538], ["Mo", "2i", 0.2553, 0.8709, 0.7444], ["Mo", "2i", 0.3469, 0.6274, 0.4503], ["Mo", "2i", 0.4447, 0.87, 0.1562]]}}, "notes_on_the_results": {"notes": ["No lower state came from starting with parallel or opposed spins."]}, "run_times": {"relaxation_and_ground_state": ["The learned potential PET-OMat, first guess at the structure, which DFT may not use (20 atoms): 10 s on 4 vCPUs (AMD EPYC).", "r²SCAN single point, 13 runs: from 13 s (20 atoms, 28 k-points, spin-polarised) to 2.3 min (40 atoms, 72 k-points, spin-polarised, light settings) on 16 vCPUs (Intel Xeon), summing to 12 min.", "r²SCAN relaxation, 2 runs (20 atoms): 75 s (288 k-points, 5 steps) and 2.1 min (132 k-points, 6 steps) on 16 vCPUs (Intel Xeon).", "r²SCAN single point with band energies (20 atoms, 168 k-points, bands at 394 k-points): 61 s on 16 vCPUs (Intel Xeon).", "Together these used 4.5 vCPU-hours."]}}